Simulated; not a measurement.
{"formula": "CaOBr2", "space_group": "Cm", "property": "relaxed structure and formation energy", "method": {"name": "r²SCAN", "program": "dft", "known_error": "On layered and molecular crystals in our tests, it missed measured formation enthalpies by 0.09 eV per atom on average, and without dispersion forces made volumes 4% too large. Its competing phases and elements may have used any of our builds. Put on one zero, their energies agreed within 0.13 meV per atom in nine of ten, but about one magnetic run in fifty ended in another state."}, "notes": ["A learned potential took the relaxation's first steps, and DFT finished it. No distortion of lower symmetry was looked for, except any that an order of spins or orbitals brings, so the crystal may be unstable against one.", "The hull is built from a list of measured and predicted phases of these elements, in the same method. Most of those were relaxed by a learned potential and then loosely by DFT, which in a few left the potential's cell as it was.", "A label such as Br1 counts that element's sites, in the structure's order.", "The formation energy is relative to fcc Ca, O₂ molecules and solid Br₂.", "Our list of phases has no other structure of this formula, so none was compared.", "The gap of a halide in r²SCAN is typically 25 to 35% too narrow, by our tests."], "values": {"formation_energy_eV_per_atom": -1.706, "energy_above_hull_meV_per_atom": 37, "cohesive_energy_eV_per_atom": 3.6, "band_gap_eV": 2.47, "gap_is_direct": false, "least_direct_gap_eV": 2.74, "density_g_per_cm3": 3.71, "volume_Å3_per_atom": 24.16, "magnetic_order": "none", "dimensions_of_bonding": 2, "is_polar": true, "nearest_neighbours_Å": {"O–Br": 1.88, "Ca–O": 2.37, "Ca–Br": 2.93}, "neighbours": {"Ca": "3 O (2 at 2.37 and 1 at 2.40 Å) and 4 Br (2 at 2.93, 1 at 2.95 and 1 at 3.01 Å) [2 more Br at 3.58 Å]", "O": "1 Br at 1.88 Å and 3 Ca (2 at 2.37 and 1 at 2.40 Å)", "Br1": "1 O at 1.88 Å, 1 Br at 3.00 Å and 1 Ca at 3.01 Å", "Br2": "3 Ca (2 at 2.93 and 1 at 2.95 Å) and 1 Br at 3.00 Å"}, "shortest_distances_of_other_pairs_Å": {"Ca–Ca": 3.94}, "lowest_mixture_of_other_formulas": [{"formula": "CaBr2", "space_group": "R-3m", "share_of_atoms": 0.75, "formation_energy_eV_per_atom": -2.313, "structure_is_from": "Alexandria"}, {"formula": "O2", "space_group": "C2/m", "share_of_atoms": 0.25, "formation_energy_eV_per_atom": -0.028, "structure_is_from": "the Materials Project"}], "energy_above_that_mixture_meV_per_atom": 37}, "structure": {"cell": {"a": 6.794, "b": 4.005, "c": 7.706, "beta": 112.81}, "sites": [["Ca", "2a", 0, 0, 0], ["O", "2a", 0.299, 0, 0.9071], ["Br", "2a", 0.1039, 0, 0.6545], ["Br", "2a", 0.7747, 0, 0.2597]], "relaxed_in": "r²SCAN", "before_relaxation": {"source": "a calculated one from the Open Quantum Materials Database", "space_group": "Cm", "cell": {"a": 6.806, "b": 3.992, "c": 7.854, "beta": 114.72}, "sites": [["Ca", "2a", 0, 0, 0], ["O", "2a", 0.2957, 0, 0.9126], ["Br", "2a", 0.0964, 0, 0.6523], ["Br", "2a", 0.7895, 0, 0.2626]]}}, "notes_on_the_results": {"notes": ["Through its 3 O, Ca shares corners with 6 Ca (Ca–O–Ca 111 to 115°). That count leaves out Br.", "The strongest bonds, judged by their lengths, form layers, and the shortest contact between those is Br–Br at 3.00 Å.", "The CaBr₂ in the mixture lies 8 meV per atom below a measured form, which is in space group Pnnm (COD 4031227).", "The relaxed crystal is itself among the listed phases, one from OQMD.", "No moments survive from a start with parallel spins.", "The band gap is indirect, from Γ to the zone-boundary point k = (0, 0, 0.5). The least direct gap lies at the zone-boundary point k = (0, 0, 0.5). Here k is in the reciprocal axes of the conventional cell."]}, "run_times": {"relaxation_and_ground_state": ["The learned potential PET-MAD, first guess at the structure, which DFT may not use (4 atoms): 14 s on 4 vCPUs (Intel Xeon).", "r²SCAN single point (4 atoms, 96 k-points, spin-polarised): 5 s on 4 vCPUs (Intel Xeon 6975P-C).", "r²SCAN relaxation, 2 runs (4 atoms): 7 s (96 k-points, 8 steps) and 12 s (405 k-points, 2 steps) on 4 vCPUs.", "r²SCAN single point with band energies, 3 runs (4 atoms, 96 k-points): from 4 s (bands at 17 k-points) to 8 s (bands at 170 k-points) on 4 vCPUs, summing to 17 s.", "Together these used 3.7 vCPU-minutes."]}}